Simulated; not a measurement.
{"formula": "Pd2RhSn", "space_group": "I-4m2", "property": "electric field gradients and quadrupole couplings", "method": {"name": "r²SCAN", "program": "our DFT code", "known_error": "In our tests on 74 crystals, 83 quadrupole couplings of various elements lay typically 10% from the measured ones, and within 25% four times in five, though small ones can be far off."}, "notes": ["The gradients are for atoms at rest. Vzz is the tensor's principal value of largest size. A coupling is the size of eQVzz/h, for the isotope's tabulated quadrupole moment Q (Stone, IAEA, INDC(NDS)-0833, 2021). A site's number counts its element's sites in the structure's order.", "Spin–orbit coupling is left out, which can move the gradients at and beside Sn. In our tests it moved some heavy elements' by next to nothing, and Bi's in Bi₂Se₃ by over half."], "caution": "Some of these results are doubtful; see the notes after them.", "values": {"sites": {"Pd1": {"Vzz_1e21_V_per_m2": -0.51, "asymmetry": 0.0, "Vzz_axis": "along c", "isotope": "105Pd", "quadrupole_coupling_size_MHz": 8.17, "highest_NQR_line_MHz": 2.45}, "Pd2": {"Vzz_1e21_V_per_m2": 0.27, "asymmetry": 0.0, "Vzz_axis": "along c", "isotope": "105Pd", "quadrupole_coupling_size_MHz": 4.25, "highest_NQR_line_MHz": 1.27}, "Rh": {"Vzz_1e21_V_per_m2": -0.42, "asymmetry": 0.0}, "Sn": {"Vzz_1e21_V_per_m2": 0.12, "asymmetry": 0.0}}}, "structure": {"cell": {"a": 4.492, "c": 6.244}, "sites": [["Pd", "2a", 0, 0, 0], ["Pd", "2c", 0, 0.5, 0.25], ["Rh", "2b", 0, 0, 0.5], ["Sn", "2d", 0, 0.5, 0.75]], "relaxed_in": "r²SCAN", "starting_structure": "a calculated one from the Alexandria database"}, "ground_state": {"method": "r²SCAN", "program": "our DFT code", "energy_above_hull_meV_per_atom": 56, "magnetic_order": "none"}, "notes_on_the_results": {"notes": ["By Löwdin's projections, Pd1's d orbitals hold 9.38 electrons, and dxy + dx²−y² − (dxz + dyz)/2 − dz² is 0.00, with z along the axis of Vzz; Pd2's d orbitals hold 9.38 electrons, and dxy + dx²−y² − (dxz + dyz)/2 − dz² is +0.01, with z along the axis of Vzz. These counts move charge from anions to cations, so they compare only between sites with like neighbours, and to about 0.03 electron. A positive imbalance makes Vzz more positive, but uneven p orbitals, which aren't counted, often outweigh it.", "The gradient at Pd1 and Pd2 is what is left of large parts that cancel. In our repeats of gradients over 0.3 × 10²¹ V/m² that passed our other checks, our DFT code's and VASP's sizes differed by over a quarter at 3 of 36 sites of Pd and 12 of 55 of Pt.", "At Rh and Sn, a coarser mesh of k-points may change the gradient by up to a quarter, or by 0.04 × 10²¹ V/m² where it is small."]}, "run_times": {"this_property": ["Our DFT code, r²SCAN single point with electric field gradients (4 atoms, 25×25×25 k-mesh): 44 s on 16 vCPUs (Intel Xeon).", "Our DFT code, r²SCAN single point with electric field gradients (4 atoms, 18×18×18 k-mesh): 91 s on 4 vCPUs (Intel Xeon).", "Our DFT code, r²SCAN single point (4 atoms, 15×15×15 k-mesh): 76 s on 4 vCPUs (Intel Xeon).", "Together these used 23 vCPU-minutes."]}}